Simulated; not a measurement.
{"formula": "CaPd2", "space_group": "Fd-3m", "property": "orbital make-up of the electronic states", "method": {"name": "r²SCAN, with Löwdin's projections of the states", "program": "our DFT code", "known_error": "In our tests on 61 crystals, our DFT code and VASP agreed within 0.05 eV on a centre and 1 point on a share nine times in ten, but another choice of orbitals often changes a share by 10 to 60% of itself, and typically moves a centre by 0.1 eV, or by 0.3 for an early metal's d and 0.7 for a metal's p."}, "notes": ["Our DFT code projects the states on free atoms' orbitals, made orthogonal by Löwdin's method, and our own script averages over energy, so counts and shares are approximate.", "A shell's centre is the mean energy of the middle 80% of its filled states, over all its element's atoms, and its marks are the means around their 10% and 90% points. Its count includes its share of the bonds, so a formally empty shell has one too.", "Energies are from the Fermi level, and states are counted down to −12 eV. A shell may have gaps between its marks, so its centre is a mean and needn't be a level. Weight in a distant band can pull a mark far out, and the centre too.", "Densities of states are of both spins, and are converged to about 5%, except beside narrow peaks and in dips. Those at the Fermi level are averaged over about 0.1 eV, so beside a steep edge they take in its tail.", "The rest of the states lies in shells that aren't named, such as most elements' outer s, or in no orbital, as between the atoms. Most metals' empty p shells aren't projected on, so their neighbours' counts and shares take in part of that weight.", "The empty d shell of Ca is projected on for the shares, and not for the counts.", "The d shell of Ca is wide enough to take in part of the neighbours' states, so its weight at the Fermi level can be too high."], "caution": "The crystal's structure or ground state is in some doubt; see the notes after the results.", "structure": {"origin_choice": 2, "cell": {"a": 7.669}, "sites": [["Ca", "8a", 0.125, 0.125, 0.125], ["Pd", "16d", 0.5, 0.5, 0.5]], "relaxed_in": "r²SCAN", "starting_structure": "a calculated one from the Materials Project"}, "values": {"filled_shells": {"Pd 4d": {"electrons_per_atom": 9.5, "centre_eV": -2.83, "lower_mark_eV": -4.3, "upper_mark_eV": -1.3}}, "states_at_the_fermi_level_per_eV_per_atom": 0.55, "mean_states_per_eV_per_atom_in_ranges_from_the_fermi_level": {"−1.5 to 0 eV": 0.66, "−0.3 to 0 eV": 0.46, "0 to 0.3 eV": 0.46, "0 to 1.5 eV": 0.42}, "shares_at_the_fermi_level_percent": {"Pd 4d": 60, "Ca 3d": 10, "the rest": 30}, "states_at_the_fermi_level_per_eV_per_atom_of_its_element": {"Ca 3d": 0.16, "Pd 4d": 0.5}}, "ground_state": {"method": "r²SCAN", "program": "our DFT code", "energy_above_hull_meV_per_atom": 0, "magnetic_order": "none"}, "notes_on_the_results": {"notes": ["Within 1.5 eV of the Fermi level the density of states, per eV and atom and averaged over about 0.1 eV, is highest (1.30) at −1.35 eV. Within 1.5 eV of the Fermi level it is lowest (0.29) at +0.75 eV.", "The remaining notes are on the crystal's structure and ground state.", "Learned potentials relaxed some other structures of this formula and put them higher, and DFT didn't calculate them, so one may still be lower."]}, "run_times": {"this_property": ["Our DFT code, r²SCAN single point with density of states, 2 runs (6 atoms, 8×8×8 k-mesh, 15×15×15 k-mesh for the density of states): 8 to 9 s each on 4 vCPUs (AMD EPYC).", "Of these, the runs added for the analysis of the shells used 36 vCPU-seconds.", "Of these, the runs added for the analysis of the Fermi level used 32 vCPU-seconds."]}}